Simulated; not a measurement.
{"formula": "TlCe2Se6", "space_group": "Immm", "property": "Bader charges", "method": {"name": "r²SCAN+rVV10, with Bader's analysis of the density", "program": "our DFT code", "known_error": "In our tests on over 100 crystals, our DFT code's and VASP's mean charges of an element differed by 0.01 e in the median, and by about 0.3 e at most, in perchlorates, where our DFT code's match a calculation with all the electrons."}, "notes": ["Sites are numbered by element in the order of the structure's list, and are given only where an element's atoms differ by 0.05 e or more.", "A Bader charge is not an oxidation state: in a salt it's usually smaller, and in an alloy it also counts how the atoms share the space.", "Our own script averages the atoms' charges, and gives any maximum of the density on a bond between two like atoms of a non-metal or metalloid to those atoms.", "Electrons between the atoms, as in an electride, count as an atom's unless the density has a maximum there.", "The values leave out spin–orbit coupling.", "The remaining notes are on the crystal's structure and ground state.", "r²SCAN leaves the 4f electron of trivalent Ce at the Fermi level, which can make an insulator a metal. A partly filled 4f shell has several states in r²SCAN, and a calculation can end in one that is up to 0.1 eV per atom above the lowest.", "r²SCAN+rVV10 can give a metal moments that are too large, or that the real one lacks, and can choose the wrong order."], "caution": "The crystal's structure or ground state is in some doubt; see the notes after the results.", "structure": {"cell": {"a": 4.186, "b": 5.72, "c": 21.262}, "sites": [["Tl", "2a", 0, 0, 0], ["Ce", "4j", 0.5, 0, 0.317], ["Se", "4i", 0, 0, 0.2207], ["Se", "8l", 0, 0.206, 0.4022]], "relaxed_in": "r²SCAN+rVV10", "starting_structure": "a calculated one, made by putting other elements into a structure from the Materials Project or the Crystallography Open Database and relaxing it with the learned potential PET-OMat"}, "values": {"mean_charges_e": {"Tl": 0.62, "Ce": 1.81, "Se": -0.71}, "charges_of_unlike_sites_e": {"Se1": -1.06, "Se2": -0.53}, "mean_basin_volumes_Å3": {"Tl": 30.9, "Ce": 19.4, "Se": 30.7}}, "ground_state": {"method": "r²SCAN+rVV10", "program": "our DFT code", "energy_above_hull_meV_per_atom": 0, "magnetic_order": "ferromagnetic", "kind_of_order_is_decided_in_this_method": false}, "notes_on_the_results": {"notes": ["The remaining notes are on the crystal's structure and ground state.", "The magnetic order is undecided, since the lowest states are too close to rank with confidence."]}, "run_times": {"this_property": ["Our DFT code, r²SCAN+rVV10 single point with Bader charges (9 atoms, 480 k-points, spin-polarised): 4.5 min on 16 vCPUs (Intel Xeon)."]}}